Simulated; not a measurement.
{"formula": "CrSe3", "space_group": "P2_1/m", "property": "refractive index and optical absorption", "method": {"name": "r²SCAN+rVV10 by independent particles, moved to HSE06's gap, without excitons, local fields, phonons or spin–orbit coupling", "program": "dft", "known_error": "We have no test on magnets, and in our tests on 54 other crystals with direct gaps over 1.2 eV, it missed the refractive index measured below the gap by 3% on average."}, "notes": ["HSE06 can open a false gap in a magnetic chalcogenide, pnictide or intermetallic compound of V, Cr, Fe, Co or Ni that is really a metal, or make a real gap far too wide: in one of our tests three times the measured one.", "The onsets share the error of HSE06's gap. In our tests on 44 magnetic insulators of 3d metals, HSE06 missed the measured gap, mostly an edge of absorption, by 0.7 eV on average, and was usually too wide.", "The remaining notes are on the crystal's structure and ground state.", "r²SCAN+rVV10 can choose the wrong magnetic order, or give one to a crystal that really has none."], "caution": "Some of these results are doubtful; see the notes after them.", "structure": {"cell": {"a": 6.919, "b": 3.477, "c": 7.61, "beta": 96.18}, "sites": [["Cr", "2e", 0.2029, 0.25, 0.1419], ["Se", "2e", 0.5377, 0.25, 0.7392], ["Se", "2e", 0.8369, 0.25, 0.0944], ["Se", "2e", 0.8294, 0.25, 0.6175]], "relaxed_in": "r²SCAN+rVV10", "starting_structure": "a calculated one from the Alexandria database"}, "values": {"refractive_index_at_long_wavelengths": 3.4, "electronic_permittivity": 11.5, "refractive_index_at_589_nm": 3.74, "refractive_index_at_589_nm_by_polarisation": {"at 28° from c": 3.4, "along b": 3.74, "at 34° from a": 4.06}, "birefringence_at_long_wavelengths": 0.467, "birefringence_at_589_nm": 0.663, "abbe_number": null, "onset_of_direct_absorption_at_1_per_μm_eV": 1.14, "onset_above_band_gap_eV": 0.8, "onset_of_direct_absorption_at_10_per_μm_eV": 1.24, "direct_absorption_at_589_nm_per_μm": 17, "efficiency_of_an_ideal_solar_cell_0.5_μm_thick_by_direct_absorption_percent": 4.0}, "ground_state": {"method": "r²SCAN+rVV10", "program": "dft", "energy_above_hull_meV_per_atom": 106, "magnetic_order": "antiferromagnetic", "kind_of_order_is_decided_in_this_method": false}, "notes_on_the_results": {"notes": ["Every transition is moved up by 0.36 eV, which makes the least direct gap 0.59 eV, as in HSE06. The band gap in HSE06 is 0.34 eV, and without phonons nothing is absorbed between the two.", "The transition across r²SCAN+rVV10's least direct gap is forbidden or nearly so: its Kane energy 2|p|²/m is under 0.01 eV. The first transition at that point whose mean Kane energy is 1 eV or more lies 2.49 eV higher.", "Direct absorption that is under 1 per μm, but can still matter in a thick piece, begins at the least direct gap of 0.59 eV.", "Some polarisation reaches 1 per μm at 1.13 eV, and at 1.33 eV all of them do, a spread of 0.20 eV. The first polarisation lies along b and the last at 46° from a, 90° apart.", "Up to 8 eV, the mean ε₂, smoothed by 0.1 eV, has peaks of 4.6 at 1.4 eV and 14 at 3.0 eV.", "Light of 589 nm lies above the direct gap, so the index there is the real part of a complex one, which we haven't tested and which can change fast with the wavelength. The mean index rises by 0.1470 from 656 to 486 nm, for an Abbe number of 18.6, which doesn't count, since the crystal absorbs at or near those wavelengths.", "Sunlight (AM1.5G) offers 68.1 mA/cm² above the band gap of 0.34 eV, of which a film 500 nm thick on a mirror, with no reflection at its front, absorbs 44.2 by direct transitions. With only the radiative loss of a perfect absorber with that gap, a film's efficiency would be 4.0%. That is as uncertain as the absorption near the edge.", "The shift exceeds the gap that it corrects, so the strength of the absorption near the edge is uncertain. Where that absorption is strong, the index is uncertain too, even at long wavelengths. In a magnet one shift for all transitions is crude, and those within an ion's own shell, which colour many such crystals, are missing. Local fields would lower the index and the absorption most for light polarised perpendicular to its chains.", "The remaining notes are on the crystal's structure and ground state.", "Another structure of this formula, one built by analogy with a form of CrTe₃, in space group P2_1/c, lies 102 meV per atom below the crystal.", "The magnetic order is undecided, since the lowest states are too close to rank with confidence.", "Calculated moments can open a gap as narrow as this crystal's in one that is really a metal, as r²SCAN's do in TaSe₂, though a real gap may also be wider."]}, "run_times": {"this_property": ["HSE06 single point with band energies, 5 runs (16 atoms, 18 k-points, spin-polarised): from 42 s (bands at 5 k-points) to 60 s (bands at 6 k-points) on 16 vCPUs (AMD EPYC), summing to 4.3 min.", "PBEsol+U single point, 2 runs (16 atoms, 15 k-points, spin-polarised): 8 to 9 s each on 4 vCPUs (AMD EPYC).", "PBEsol+U search for the lowest filling of the orbitals (16 atoms, 15 k-points, spin-polarised, light settings): 33 s on 4 vCPUs (AMD EPYC).", "r²SCAN+rVV10 single point with independent-particle optics (16 atoms, 252 k-points, 126-point k-mesh for the optics, 212 bands, k·p interpolation between the k-points, spin-polarised): 1.9 min on 16 vCPUs (AMD EPYC).", "r²SCAN+rVV10 single point with independent-particle optics (16 atoms, 252 k-points, 1 k-point for the optics, 41 empty bands, spin-polarised): 2.2 min on 16 vCPUs (AMD EPYC).", "Together these used 2.3 vCPU-hours."]}}